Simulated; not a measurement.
{"guest": "Mo", "face": "CoSi₂(111)", "about": "Mo in place of Co, from the face inwards. That bears on whether it gathers at the face of a growing film of CoSi2, or is buried in it. The face was cut from the crystal with a = 5.35 Å, with Si outermost. ", "method": "Plane-wave PAW DFT in VASP 6.6.1, with its usual datasets at 450 eV. rev-vdW-DF2 made the structures, from the proposals of the learned potential PET-MAD. RPBE, BEEF-vdW and r²SCAN+rVV10 are single points on those, with all lengths scaled to each one's own lattice. The face is an ideal one, in a small cell with no other defect, and energies are electronic unless they say otherwise. The slab is Co16Si32, 10.7 Å thick with its lowest 12 atoms held, in a cell of 0.50 nm² by 24.3 Å. Its k-mesh is 3×3 for structures and 5×5 for energies, which are extrapolated from a Gaussian smearing of 0.2 eV, and have a dipole correction. The slab's runs have no spin, and each state was tested for a magnet from one start in rev-vdW-DF2. Against rev-vdW-DF2's, lengths are +0.7% in RPBE, +0.2% in BEEF-vdW, -0.7% in r²SCAN+rVV10. The guest is counted from solid Mo, and the atom that it replaces from ferromagnetic solid Co, which needn't be in equilibrium with this compound.", "search": "One Co atom was replaced in each of 2 of its planes. At each site, PET-MAD relaxed 32 starts up to 1.5 Å off the site, and DFT the lowest one or two that stayed within 2.4 Å of it and left the other atoms on theirs. Any structure in which whole planes of the film had slid was set aside, even if lower, since these values are for the unfaulted film. The guest may be lower between the atoms, on top of the face, or where a neighbour has filled the site, none of which is sought here, and nor is any barrier.", "known_errors": ["Our check against measurements, mostly quoted ones, had only lone atoms in pure metals, with no halogen and only two on a lattice site. It added the interstitials' zero-point energies. For the deepest H's energy against the enthalpy of solution in the bulk, in 14 cases (H), rev-vdW-DF2 was off by a mean 0.11 eV (24% of their mean size), and by 21% in the changes between them, which met our mark. The first figure is 42% in RPBE, 52% in BEEF-vdW and 23% in r²SCAN+rVV10. For the face's state against the deepest, beside the enthalpy of segregation, in 15 cases (C, S, Si and H), rev-vdW-DF2 was off by a mean 0.29 eV (23% of their mean size), and by 56% in the changes between them, which missed our mark. The first figure is 25% in RPBE, 25% in BEEF-vdW and 30% in r²SCAN+rVV10. Those on a lattice site were off by 0.70 eV (50%) and 0.75 eV (79%), against measurements that we had marked beforehand as weak.", "In random samples, the differences between a case's states and tops moved by a mean 0.01 eV (1% of their mean size) and at most 0.10 eV, in 174 cases, with two more k-points each way in rev-vdW-DF2. Lone atoms' formation energies then moved by a mean 0.01 eV (1% of their mean size) and at most 0.14 eV, in 171 cases. The Bader charges' grid wasn't tested.", "Our DFT code, a second code with its own datasets, differed on the energies between states and tops by a mean 0.02 eV (1% of their mean size) and at most 0.14 eV, in 122 cases, and in r²SCAN+rVV10 by a mean 0.02 eV (1% of their mean size) and at most 0.15 eV, in 122 cases. It didn't repeat the formation energies.", "On lattice sites, a larger slab moved those differences in rev-vdW-DF2 by a mean 0.11 eV (13% of their mean size) and at most 0.53 eV, in 18 cases, and the formation energies by a mean 0.09 eV (5% of their mean size) and at most 0.59 eV, in 20 cases.", "Between the atoms, a larger slab moved those differences in rev-vdW-DF2 by a mean 0.08 eV (4% of their mean size) and at most 0.37 eV, in 9 cases, and the formation energies by a mean 0.05 eV (4% of their mean size) and at most 0.20 eV, in 9 cases.", "With three times the starts, on the same potential, 1 of 119 states and 1 of 15 tops were new or over 0.05 eV lower."], "sites": [{"site_under_the_outermost_atoms_Å": 0.7, "the_guest_lies": "in the site", "formation_energy_eV": {"rev-vdW-DF2": 1.59, "RPBE": 1.48, "BEEF-vdW": 1.43, "r²SCAN+rVV10": 1.52, "range": "0.16 eV, 11% of their mean size", "signs": "agree"}, "energy_over_that_at_3.8_Å_eV": {"rev-vdW-DF2": -0.71, "RPBE": -0.62, "BEEF-vdW": -0.68, "r²SCAN+rVV10": -0.76, "range": "0.14 eV, 20% of their mean size", "signs": "agree"}, "in_rev-vdW-DF2": {"move_off_the_site_Å": 0.31, "height_over_the_clean_face's_outermost_atoms_Å": -0.38, "nearest_neighbours_Å": {"Si": [2.53, 2.53, 2.53, 2.53, 2.53, 2.53, 2.56]}, "bader_charge_e": 0.15, "largest_move_of_a_film_atom_Å": 0.5, "it_and_its_neighbours_Å": "Mo 0.00 0.00 -0.38; Si -2.29 -0.90 0.22; Si 0.36 2.43 0.22; Si 1.93 -1.53 0.22; Si 1.81 1.38 -1.49; Si -2.10 0.88 -1.49; Si 0.29 -2.26 -1.49; Si 0.00 0.00 -2.93"}}, {"site_under_the_outermost_atoms_Å": 3.8, "the_guest_lies": "in the site", "formation_energy_eV": {"rev-vdW-DF2": 2.3, "RPBE": 2.1, "BEEF-vdW": 2.11, "r²SCAN+rVV10": 2.28, "range": "0.20 eV, 9% of their mean size", "signs": "agree"}, "in_rev-vdW-DF2": {"move_off_the_site_Å": 0.49, "height_over_the_clean_face's_outermost_atoms_Å": -3.29, "nearest_neighbours_Å": {"Si": [2.42, 2.45, 2.46, 2.51, 2.56, 2.57, 2.59, 2.68]}, "bader_charge_e": -0.04, "largest_move_of_a_film_atom_Å": 0.74, "it_and_its_neighbours_Å": "Mo 0.00 0.00 -3.29; Si 2.21 -0.94 -2.98; Si -2.05 -1.33 -3.03; Si -0.10 0.48 -0.88; Si -0.27 2.41 -2.65; Si -1.80 1.35 -4.52; Si 1.96 1.01 -4.60; Si -0.24 -2.25 -4.54; Si -0.05 0.05 -5.97"}}], "doubts": ["Some of these results are doubtful; see the notes after them."], "notes_on_the_results": {"doubts": ["The state at 3.8 Å has a whole plane of the film shifted sideways by 0.3 Å, so its energy may depend on the slab's size."]}, "run_times": ["rev-vdW-DF2 single points on a crystal at several volumes in VASP, 3 runs (1 to 3 atoms): 353 to 432 s each on 16 vCPUs (AMD EPYC).", "RPBE single points on a crystal at several volumes in VASP, 3 runs (1 to 3 atoms): 25 to 76 s each on 16 vCPUs (AMD EPYC).", "BEEF-vdW single points on a crystal at several volumes in VASP, 3 runs (1 to 3 atoms): 399 to 445 s each on 16 vCPUs (AMD EPYC).", "r²SCAN+rVV10 single points on a crystal at several volumes in VASP, 3 runs (1 to 3 atoms): 94 to 214 s each on 16 vCPUs (AMD EPYC).", "a search with the learned potential PET-MAD, 3 runs (48 atoms): 49 to 96 s each on 16 vCPUs (AMD EPYC, Intel Xeon).", "rev-vdW-DF2 relaxation of a slab in VASP, with the learned potential PET-MAD choosing the steps, 5 runs (48 atoms): 300 to 378 s each on 16 vCPUs (AMD EPYC, Intel Xeon).", "rev-vdW-DF2 single point on a slab in VASP, with Bader's charges by critic2, 4 runs (48 atoms): 345 to 617 s each on 16 vCPUs (AMD EPYC, Intel Xeon).", "RPBE, BEEF-vdW and r²SCAN+rVV10 single points on a slab in VASP, 3 runs (48 atoms): 1,564 to 2,019 s each on 16 vCPUs (AMD EPYC, Intel Xeon).", "rev-vdW-DF2 test for spin in VASP, 3 runs (48 atoms): 530 to 682 s each on 16 vCPUs (AMD EPYC, Intel Xeon)."]}